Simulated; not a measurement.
{"fragment": "CHNH", "formula": "CH2N", "face": "Al₃Ta(110)", "about": "Part of a network of reactions for the thermal atomic layer deposition of Al3Ta on itself. The slab was cut from the crystal at rev-vdW-DF2's lattice (a = 3.846, c = 8.550 Å), and is 8.1 Å thick, with its lowest 57% of atoms held and Al outermost. In rev-vdW-DF2 it had the lowest surface energy of 23 endings of 9 low-index faces that aren't polar, each in its smallest cell, at chemical potentials midway between those of the film's equilibria with its two neighbouring solids. In rev-vdW-DF2's tests of this slab with Cl, CO and an adatom, a finer k-mesh than the energies' moved an energy of adsorption by up to 0.01 eV (0.7%), a wider cell (where the site was the same) by 0.01 eV (0.6%), and more held layers by 0.04 eV (2.3%), where the percentages are of those energies' mean size.", "method": "Plane-wave PAW DFT. rev-vdW-DF2 made the structures and vibrations, from starts that learned potentials proposed, and r²SCAN+rVV10, optB88-vdW and RPBE are single points on those structures. optB88-vdW is close kin to rev-vdW-DF2, so their agreement shows little, and RPBE has no dispersion, so it binds large fragments too weakly. A star marks what is adsorbed. Each fragment is alone in its cell on a clean face, where a film that grows is crowded and rough. Energies are electronic, with no zero-point energy unless they say so. The slab is Al66Ta18, with its lowest 48 atoms held, in a cell of 1.40 nm² by 25 Å, with a dipole correction. Its k-mesh is 2×2 shifted for structures and 3×3 for energies, which are extrapolated from a Gaussian smearing of 0.2 eV. Each energy had a search for lower electronic states. rev-vdW-DF2's also tested for a magnet, and the other methods have spin only where it found one. Free molecules and solids were relaxed in rev-vdW-DF2 too, in cells and meshes of their own, and each method has one cutoff for them and the slab. Atoms count as bonded within 1.22 times the sum of their covalent radii plus 0.1 Å, and hollows of different stacking aren't told apart. Wavenumbers are with the slab held still, so by the reduced mass the stretch of a bond to one of its atoms is too low, by up to about half where that atom is much the lighter.", "search": "The learned potential PET-MAD relaxed 40 starts, which were made by docking it at random sites. It then tried 16 changes to the lowest. Another learned potential relaxed 96 more starts. DFT relaxed 3 of the proposed structures.", "known_errors": ["Against 9 binding energies of H, O and small molecules on Ru, Rh and Ir, derived from measurements, the mean absolute error was 0.33 eV (29% of the mean size) in rev-vdW-DF2, 0.49 (43%) in r²SCAN+rVV10, 0.33 (29%) in optB88-vdW and 0.29 (25%) in RPBE. In rev-vdW-DF2, all of them were too strong. RPBE's error is mostly that of NH₃ and two alkanes, which it binds too weakly or not at all. In rev-vdW-DF2, 7 differences between them of over 0.2 eV (0.61 on average) were 25% off, and 100% had the right sign. So rev-vdW-DF2 missed our pass mark (0.2 eV and 25%, with differences under 50% off and 85% right in sign). Trends between faces are barely tested. No measured case had a halogen, a precursor or a large ligand, or was on Mo or a compound.", "A random 75 early fragments were searched again, about three times as hard and from another seed. In rev-vdW-DF2 that found a state over 0.1 eV lower (3% of a mean formation energy) in 6 of them, by at most 0.8 eV. The larger ones among them had had about 50 to 65 starts on PET-MAD, where later ones have 112."], "formation_energy_eV": {"reaction": "CH4(g) + NH3(g) → CHNH* + 2.5 H2(g)", "rev-vdW-DF2": 1.45, "r²SCAN+rVV10": 1.69, "optB88-vdW": 1.32, "RPBE": 1.94, "range": "0.62 eV, 39% of their mean size (0.37 eV without RPBE)", "signs": "agree"}, "in_rev-vdW-DF2": {"bonded": "C to 1 Al; N to 1 Al", "bonds_to_the_slab_Å": {"C1–Al(s)": [2.04], "N3–Al(s)": [1.98]}, "own_bonds_Å": {"C1–H2": 1.1, "C1–N3": 1.3, "N3–H4": 1.03}, "bader_charge_e": -0.93, "bader_charges_e": {"C1": 0.07, "H2": 0.02, "N3": -1.38, "H4": 0.36}, "work_function_eV": {"clean": 4.01, "with_it": 3.68}, "largest_move_of_a_slab_atom_Å": 0.18, "poses_and_their_eV_above_it_on_the_structures_mesh": [["C to 1 Al; N to 1 Al", 0.0], ["C to 1 Al and 1 Ta; N to 2 Al", 0.11], ["C to 1 Al and 1 Ta; N to 1 Al and 1 Ta", 0.31]], "structure_Å": "C1 0.00 0.00 1.99; H2 0.47 -0.28 2.95; N3 -1.30 0.04 1.96; H4 -1.82 -0.20 2.82; Al(s) 0.84 0.30 0.16; Al(s) -2.00 0.30 0.13"}, "run_times": ["a search for a fragment's poses with the learned potential PET-MAD (88 atoms): 129 s on 16 vCPUs (AMD EPYC).", "relaxations with a learned potential, and not DFT (88 atoms): 13 s on one shared H100.", "rev-vdW-DF2 relaxation of a slab, 4 runs (84 to 88 atoms): 35 to 162 s each on 16 vCPUs (AMD EPYC, Intel Xeon).", "rev-vdW-DF2 single point on a slab, with a search for lower electronic states, 3 runs (84 to 88 atoms): 18 to 303 s each on 16 vCPUs (AMD EPYC, Intel Xeon).", "r²SCAN+rVV10 single point on a slab, with a search for lower electronic states, 2 runs (84 to 88 atoms): 126 to 150 s each on 16 vCPUs (AMD EPYC).", "optB88-vdW single point on a slab, with a search for lower electronic states, 2 runs (84 to 88 atoms): 29 to 152 s each on 16 vCPUs (AMD EPYC, Intel Xeon).", "RPBE single point on a slab, with a search for lower electronic states, 2 runs (84 to 88 atoms): 28 to 32 s each on 16 vCPUs (AMD EPYC).", "rev-vdW-DF2 force constants of an adsorbate by finite differences in the DFT code (88 atoms): 506 s on 16 vCPUs (Intel Xeon)."]}